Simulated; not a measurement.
{"formula": "SrIn2F8", "space_group": "C2/m", "property": "elastic stiffness", "method": {"name": "r²SCAN, from the stresses under strains of about 1% with the atoms relaxed, at 0 K", "program": "dft", "known_error": "In our tests of r²SCAN on semiconductors and insulators without moments, the bulk modulus was typically 6% from the measured one (167 crystals), and the shear modulus 4%, mostly too high (57)."}, "notes": ["The constants are the independent ones, in Voigt's notation, with x along a and y in the plane of a and b.", "The first three moduli are a polycrystal's, as Hill's means of Reuss's and Voigt's bounds, and they give the sound speeds and the Debye temperature. The hydrostatic bulk modulus is a single crystal's, in the limit of zero pressure. The minimum conductivity is Cahill's estimate of what vibrations alone would carry in the same solid fully disordered, at high temperature, and isn't the crystal's.", "An elastically stable crystal can still have unstable vibrations.", "The remaining notes are on the crystal's structure and ground state.", "The gap of a halide in r²SCAN is typically 25 to 35% too narrow, by our tests."], "caution": "Some of these results are doubtful; see the notes after them.", "structure": {"cell": {"a": 6.665, "b": 9.965, "c": 4.093, "beta": 100.62}, "sites": [["Sr", "2a", 0, 0, 0], ["In", "4h", 0, 0.3235, 0.5], ["F", "4g", 0, 0.2543, 0], ["F", "4i", 0.387, 0, 0.2132], ["F", "8j", 0.1889, 0.1369, 0.5705]], "relaxed_in": "r²SCAN", "starting_structure": "a calculated one, made by putting other elements into a structure from the Materials Project or the Crystallography Open Database and relaxing it with the learned potential PET-OMat"}, "values": {"bulk_modulus_GPa": 107, "shear_modulus_GPa": 30.4, "young_modulus_GPa": 83.2, "poisson_ratio": 0.37, "elastically_stable": true, "elastic_constants_GPa": {"C11": 210, "C12": 67.4, "C13": 61.0, "C22": 200, "C23": 71.7, "C33": 167, "C44": 32.5, "C55": 52.9, "C66": 9.5, "C15": -4.4, "C25": -15.6, "C35": -16.2, "C46": -11.9}, "density_g_per_cm3": 5.83, "hydrostatic_bulk_modulus_GPa": 105, "bulk_modulus_bounds_GPa": [105, 109], "shear_modulus_bounds_GPa": [16.6, 44.2], "universal_anisotropy_index": 8.4, "bulk_over_shear_modulus": 3.51, "young_moduli_along_x_y_z_GPa": [177, 159, 132], "linear_compressibilities_along_x_y_z_per_TPa": [2.75, 2.82, 3.98], "longitudinal_sound_speed_km_per_s": 5.02, "transverse_sound_speed_km_per_s": 2.28, "mean_sound_speed_km_per_s": 2.57, "debye_temperature_K": 333, "minimum_lattice_thermal_conductivity_W_per_m_K": 1.0}, "ground_state": {"method": "r²SCAN", "program": "dft", "energy_above_hull_meV_per_atom": 0, "magnetic_order": "none"}, "notes_on_the_results": {"notes": ["The crystal is so anisotropic that its polycrystal's shear modulus, and what follows from that, is only a rough guide."]}, "run_times": {"this_property": ["r²SCAN relaxation in a fixed cell for the elastic constants, 9 runs (11 atoms, 144 k-points): from 7 s to 13 s (both of those: 4 steps) on 16 vCPUs (AMD EPYC), summing to 92 s."]}}